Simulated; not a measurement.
{"formula": "PdSn2", "space_group": "I4_1/acd", "property": "orbital make-up of the electronic states", "method": {"name": "r²SCAN, with Löwdin's projections of the states", "program": "our DFT code", "known_error": "In our tests on 61 crystals, our DFT code and VASP agreed within 0.05 eV on a centre and 1 point on a share nine times in ten, but another choice of orbitals often changes a share by 10 to 60% of itself, and typically moves a centre by 0.1 eV, or by 0.3 for an early metal's d and 0.7 for a metal's p."}, "notes": ["Our DFT code projects the states on free atoms' orbitals, made orthogonal by Löwdin's method, and our own script averages over energy, so counts and shares are approximate.", "A shell's centre is the mean energy of the middle 80% of its filled states, over all its element's atoms, and its marks are the means around their 10% and 90% points. Its count includes its share of the bonds, so a formally empty shell has one too.", "Energies are from the Fermi level, and states are counted down to −12 eV, or −17 for Sn 5s and Sn 5p. A shell may have gaps between its marks, so its centre is a mean and needn't be a level. Weight in a distant band can pull a mark far out, and the centre too.", "Densities of states are of both spins, and are converged to about 5%, except beside narrow peaks and in dips. Those at the Fermi level are averaged over about 0.1 eV, so beside a steep edge they take in its tail.", "The rest of the states lies in shells that aren't named, such as most elements' outer s, or in no orbital, as between the atoms. Most metals' empty p shells aren't projected on, so their neighbours' counts and shares take in part of that weight.", "These states are calculated without spin–orbit coupling, which would split Sn 5p.", "The remaining notes are on the crystal's structure and ground state.", "A real form can lie above another if it is made at high pressure or temperature. DFT can also misrank two forms, as r²SCAN puts rutile above anatase, and hcp Co above bcc."], "values": {"filled_shells": {"Pd 4d": {"electrons_per_atom": 9.3, "centre_eV": -3.76, "lower_mark_eV": -5.4, "upper_mark_eV": -2.2}, "Sn 5s": {"electrons_per_atom": 1.5, "centre_eV": -7.32, "lower_mark_eV": -10.2, "upper_mark_eV": -1.7}, "Sn 5p": {"electrons_per_atom": 2.5, "centre_eV": -3.68, "lower_mark_eV": -8.2, "upper_mark_eV": -0.9}}, "states_at_the_fermi_level_per_eV_per_atom": 0.34, "mean_states_per_eV_per_atom_in_ranges_from_the_fermi_level": {"−1.5 to 0 eV": 0.35, "−0.3 to 0 eV": 0.38, "0 to 0.3 eV": 0.31, "0 to 1.5 eV": 0.4}, "shares_at_the_fermi_level_percent": {"Sn 5p": 55, "Sn 5s": 21, "Pd 4d": 18, "the rest": 6}, "states_at_the_fermi_level_per_eV_per_atom_of_its_element": {"Pd 4d": 0.19, "Sn 5s": 0.11, "Sn 5p": 0.28}}, "structure": {"origin_choice": 2, "cell": {"a": 6.532, "c": 24.562}, "sites": [["Pd", "16d", 0, 0.25, 0.3166], ["Sn", "16e", 0.2509, 0, 0.25], ["Sn", "16f", 0.1589, 0.4089, 0.125]], "relaxed_in": "r²SCAN", "starting_structure": "a measured one from the Crystallography Open Database"}, "ground_state": {"method": "r²SCAN", "program": "our DFT code", "energy_above_hull_meV_per_atom": 7, "magnetic_order": "none"}, "notes_on_the_results": {"notes": ["Within 1.5 eV of the Fermi level the density of states, per eV and atom and averaged over about 0.1 eV, is highest (0.55) at +0.75 eV. Within 1.5 eV of the Fermi level it is lowest (0.25) at −0.55 eV.", "The remaining notes are on the crystal's structure and ground state.", "The crystal lies 7 meV per atom above another structure of this formula, one built by analogy with a form of PtSn₂, in space group Fm-3m."]}, "run_times": {"this_property": ["Our DFT code, r²SCAN single point with density of states (24 atoms, 6×6×6 k-mesh, 11×11×11 k-mesh for the density of states): 2.0 min on 16 vCPUs (Intel Xeon)."]}}